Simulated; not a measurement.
{"formula": "Ba3MgGeN4", "space_group": "Pnna", "property": "infrared spectrum", "method": {"name": "r²SCAN, from the harmonic vibrations at Γ and the Born charges", "program": "dft", "known_error": "In our tests of r²SCAN on 200 measured infrared and Raman lines of 41 crystals, half of the frequencies were within 1.6% and nine in ten within 7%, soft ones worst, but no intensity was compared with a measurement."}, "notes": ["By symmetry, the optical modes are 12Ag + 13B1g + 15B2g + 14B3g, seen in Raman spectra alone; 12B1u + 14B2u + 13B3u, seen in infrared spectra alone; and 12Au, seen in neither.", "Only a few kinds of bond are examined in naming a mode's motion, so it may also stretch others.", "The lines are at their harmonic, transverse frequencies. Stability away from Γ wasn't calculated. Intensities are areas, averaged over directions and for a mole of the formula as it's written. A relative one has the largest as 100, and is null where symmetry forbids the line. Brackets give the direction of the field that is absorbed. Only the main shares of the kinetic energy are given.", "The remaining notes are on the crystal's structure and ground state.", "The gap in r²SCAN is typically 20 to 30% too narrow, by our tests."], "structure": {"cell": {"a": 6.217, "b": 10.576, "c": 10.141}, "sites": [["Ba", "4c", 0.25, 0, 0.0904], ["Ba", "8e", 0.1147, 0.1558, 0.41], ["Mg", "4d", 0.6618, 0.25, 0.25], ["Ge", "4c", 0.25, 0, 0.7666], ["N", "8e", 0.0282, 0.0838, 0.6661], ["N", "8e", 0.1315, 0.6352, 0.6334]], "relaxed_in": "r²SCAN", "starting_structure": "a calculated one from the Materials Project"}, "values": {"infrared_active_lines": 39, "strongest_line_cm-1": 454, "its_intensity_km_per_mol": 2367, "total_intensity_km_per_mol": 9398, "highest_polar_longitudinal_frequency_cm-1": 633, "lines": [{"frequency_cm-1": 30, "symmetry": "B2g", "relative_intensity": null, "raman_active": true, "kinetic_energy": "Ba 93%"}, {"frequency_cm-1": 44, "symmetry": "B2u (∥ b)", "relative_intensity": 1, "raman_active": false, "kinetic_energy": "Ba 76%"}, {"frequency_cm-1": 49, "symmetry": "B3u (∥ a)", "relative_intensity": 0, "raman_active": false, "kinetic_energy": "Ba 99%"}, {"frequency_cm-1": 51, "symmetry": "Au", "relative_intensity": null, "raman_active": false, "kinetic_energy": "Ba 84%"}, {"frequency_cm-1": 51, "symmetry": "B3g", "relative_intensity": null, "raman_active": true, "kinetic_energy": "Ba 95%"}, {"frequency_cm-1": 57, "symmetry": "B2g", "relative_intensity": null, "raman_active": true, "kinetic_energy": "Ba 58%, Ge 21%, N 15%"}, {"frequency_cm-1": 58, "symmetry": "B2u (∥ b)", "relative_intensity": 0, "raman_active": false, "kinetic_energy": "Ba 86%"}, {"frequency_cm-1": 69, "symmetry": "B3g", "relative_intensity": null, "raman_active": true, "kinetic_energy": "Ba 79%"}, {"frequency_cm-1": 72, "symmetry": "Ag", "relative_intensity": null, "raman_active": true, "kinetic_energy": "Ba 92%"}, {"frequency_cm-1": 73, "symmetry": "B2g", "relative_intensity": null, "raman_active": true, "kinetic_energy": "Ba 94%"}, {"frequency_cm-1": 74, "symmetry": "B1g", "relative_intensity": null, "raman_active": true, "kinetic_energy": "Ba 95%"}, {"frequency_cm-1": 74, "symmetry": "B3u (∥ a)", "relative_intensity": 0, "raman_active": false, "kinetic_energy": "Ba 99%"}, {"frequency_cm-1": 78, "symmetry": "Ag", "relative_intensity": null, "raman_active": true, "kinetic_energy": "Ba 98%"}, {"frequency_cm-1": 79, "symmetry": "B2u (∥ b)", "relative_intensity": 0, "raman_active": false, "kinetic_energy": "Ba 97%"}, {"frequency_cm-1": 80, "symmetry": "B1u (∥ c)", "relative_intensity": 0, "raman_active": false, "kinetic_energy": "Ba 99%"}, {"frequency_cm-1": 85, "symmetry": "B3g", "relative_intensity": null, "raman_active": true, "kinetic_energy": "Ba 83%"}, {"frequency_cm-1": 92, "symmetry": "B1g", "relative_intensity": null, "raman_active": true, "kinetic_energy": "Ba 99%"}, {"frequency_cm-1": 93, "symmetry": "B3u (∥ a)", "relative_intensity": 0, "raman_active": false, "kinetic_energy": "Ba 96%"}, {"frequency_cm-1": 94, "symmetry": "Au", "relative_intensity": null, "raman_active": false, "kinetic_energy": "Ba 99%"}, {"frequency_cm-1": 99, "symmetry": "B2u (∥ b)", "relative_intensity": 6, "raman_active": false, "kinetic_energy": "Ba 60%, Ge 20%"}, {"frequency_cm-1": 103, "symmetry": "B2u (∥ b)", "relative_intensity": 4, "raman_active": false, "kinetic_energy": "Ba 68%, Ge 16%"}, {"frequency_cm-1": 106, "symmetry": "B1u (∥ c)", "relative_intensity": 0, "raman_active": false, "kinetic_energy": "Ba 96%"}, {"frequency_cm-1": 107, "symmetry": "B1g", "relative_intensity": null, "raman_active": true, "kinetic_energy": "Ba 94%"}, {"frequency_cm-1": 108, "symmetry": "B3g", "relative_intensity": null, "raman_active": true, "kinetic_energy": "Ba 93%"}, {"frequency_cm-1": 109, "symmetry": "B2g", "relative_intensity": null, "raman_active": true, "kinetic_energy": "Ba 54%, Ge 26%"}, {"frequency_cm-1": 112, "symmetry": "B3u (∥ a)", "relative_intensity": 0, "raman_active": false, "kinetic_energy": "Ba 98%"}, {"frequency_cm-1": 117, "symmetry": "B2g", "relative_intensity": null, "raman_active": true, "kinetic_energy": "Ba 83%"}, {"frequency_cm-1": 119, "symmetry": "Ag", "relative_intensity": null, "raman_active": true, "kinetic_energy": "Ba 93%"}, {"frequency_cm-1": 122, "symmetry": "Au", "relative_intensity": null, "raman_active": false, "kinetic_energy": "Ba 97%"}, {"frequency_cm-1": 124, "symmetry": "B3g", "relative_intensity": null, "raman_active": true, "kinetic_energy": "Ba 96%"}, {"frequency_cm-1": 125, "symmetry": "Au", "relative_intensity": null, "raman_active": false, "kinetic_energy": "Ba 97%"}, {"frequency_cm-1": 126, "symmetry": "B2g", "relative_intensity": null, "raman_active": true, "kinetic_energy": "Ba 91%"}, {"frequency_cm-1": 126, "symmetry": "B1u (∥ c)", "relative_intensity": 0, "raman_active": false, "kinetic_energy": "Ba 96%"}, {"frequency_cm-1": 128, "symmetry": "B1g", "relative_intensity": null, "raman_active": true, "kinetic_energy": "Ba 94%"}, {"frequency_cm-1": 130, "symmetry": "Ag", "relative_intensity": null, "raman_active": true, "kinetic_energy": "Ba 95%"}, {"frequency_cm-1": 140, "symmetry": "B2u (∥ b)", "relative_intensity": 3, "raman_active": false, "kinetic_energy": "N 51%, Ba 22%, Ge 21%"}, {"frequency_cm-1": 142, "symmetry": "B3u (∥ a)", "relative_intensity": 23, "raman_active": false, "kinetic_energy": "N 41%, Ge 30%, Ba 24%"}, {"frequency_cm-1": 144, "symmetry": "B1u (∥ c)", "relative_intensity": 33, "raman_active": false, "kinetic_energy": "N 33%, Ge 32%, Ba 30%"}, {"frequency_cm-1": 153, "symmetry": "Au", "relative_intensity": null, "raman_active": false, "kinetic_energy": "Ge 43%, N 41%, Ba 15%"}, {"frequency_cm-1": 155, "symmetry": "B3g", "relative_intensity": null, "raman_active": true, "kinetic_energy": "Ba 45%, N 28%, Ge 23%"}, {"frequency_cm-1": 163, "symmetry": "B2g", "relative_intensity": null, "raman_active": true, "kinetic_energy": "N 72%, Ge 16%"}, {"frequency_cm-1": 170, "symmetry": "Ag", "relative_intensity": null, "raman_active": true, "kinetic_energy": "Ge 45%, N 35%, Ba 16%"}, {"frequency_cm-1": 174, "symmetry": "B1g", "relative_intensity": null, "raman_active": true, "kinetic_energy": "Ge 52%, N 24%, Ba 16%"}, {"frequency_cm-1": 179, "symmetry": "B2u (∥ b)", "relative_intensity": 2, "raman_active": false, "kinetic_energy": "N 75%, Ge 15%"}, {"frequency_cm-1": 181, "symmetry": "B2g", "relative_intensity": null, "raman_active": true, "kinetic_energy": "N 62%, Ge 24%"}, {"frequency_cm-1": 200, "symmetry": "B3u (∥ a)", "relative_intensity": 4, "raman_active": false, "kinetic_energy": "N 89%"}, {"frequency_cm-1": 212, "symmetry": "B3g", "relative_intensity": null, "raman_active": true, "kinetic_energy": "Ge 68%, N 27%"}, {"frequency_cm-1": 219, "symmetry": "B3u (∥ a)", "relative_intensity": 0, "raman_active": false, "kinetic_energy": "Ge 77%, N 15%"}, {"frequency_cm-1": 220, "symmetry": "B2u (∥ b)", "relative_intensity": 0, "raman_active": false, "kinetic_energy": "N 41%, Mg 34%, Ge 17%"}, {"frequency_cm-1": 229, "symmetry": "B2g", "relative_intensity": null, "raman_active": true, "kinetic_energy": "Mg 43%, N 38%"}, {"frequency_cm-1": 229, "symmetry": "Ag", "relative_intensity": null, "raman_active": true, "kinetic_energy": "N 45%, Mg 37%"}, {"frequency_cm-1": 239, "symmetry": "Au", "relative_intensity": null, "raman_active": false, "kinetic_energy": "N 44%, Mg 43%"}, {"frequency_cm-1": 243, "symmetry": "B3g", "relative_intensity": null, "raman_active": true, "kinetic_energy": "N 74%"}, {"frequency_cm-1": 250, "symmetry": "B1u (∥ c)", "relative_intensity": 3, "raman_active": false, "kinetic_energy": "Mg 59%, Ge 25%"}, {"frequency_cm-1": 258, "symmetry": "B1g", "relative_intensity": null, "raman_active": true, "kinetic_energy": "Mg 68%, N 21%"}, {"frequency_cm-1": 264, "symmetry": "B1g", "relative_intensity": null, "raman_active": true, "kinetic_energy": "N 84%"}, {"frequency_cm-1": 270, "symmetry": "B3u (∥ a)", "relative_intensity": 5, "raman_active": false, "kinetic_energy": "Mg 52%, Ge 29%, N 17%"}, {"frequency_cm-1": 276, "symmetry": "B3g", "relative_intensity": null, "raman_active": true, "kinetic_energy": "Mg 46%, N 29%, Ge 23%"}, {"frequency_cm-1": 280, "symmetry": "Ag", "relative_intensity": null, "raman_active": true, "kinetic_energy": "N 98%"}, {"frequency_cm-1": 314, "symmetry": "B1u (∥ c)", "relative_intensity": 0, "raman_active": false, "kinetic_energy": "N 79%, Mg 18%"}, {"frequency_cm-1": 317, "symmetry": "B1g", "relative_intensity": null, "raman_active": true, "kinetic_energy": "N 87%"}, {"frequency_cm-1": 325, "symmetry": "B3g", "relative_intensity": null, "raman_active": true, "kinetic_energy": "N 83%"}, {"frequency_cm-1": 326, "symmetry": "B2u (∥ b)", "relative_intensity": 1, "raman_active": false, "kinetic_energy": "N 42%, Mg 33%, Ge 24%"}, {"frequency_cm-1": 330, "symmetry": "B3u (∥ a)", "relative_intensity": 5, "raman_active": false, "kinetic_energy": "N 85%"}, {"frequency_cm-1": 331, "symmetry": "B2g", "relative_intensity": null, "raman_active": true, "kinetic_energy": "N 49%, Mg 29%, Ge 20%"}, {"frequency_cm-1": 332, "symmetry": "Au", "relative_intensity": null, "raman_active": false, "kinetic_energy": "N 51%, Mg 26%, Ge 21%"}, {"frequency_cm-1": 335, "symmetry": "B1g", "relative_intensity": null, "raman_active": true, "kinetic_energy": "Mg 52%, N 47%"}, {"frequency_cm-1": 336, "symmetry": "B1u (∥ c)", "relative_intensity": 0, "raman_active": false, "kinetic_energy": "N 58%, Mg 41%"}, {"frequency_cm-1": 341, "symmetry": "B1u (∥ c)", "relative_intensity": 11, "raman_active": false, "kinetic_energy": "N 82%"}, {"frequency_cm-1": 346, "symmetry": "Ag", "relative_intensity": null, "raman_active": true, "kinetic_energy": "Mg 46%, N 44%"}, {"frequency_cm-1": 358, "symmetry": "Au", "relative_intensity": null, "raman_active": false, "kinetic_energy": "N 88%"}, {"frequency_cm-1": 405, "symmetry": "B2g", "relative_intensity": null, "raman_active": true, "kinetic_energy": "Mg 35%, N 34%, Ge 31%"}, {"frequency_cm-1": 407, "symmetry": "B2u (∥ b)", "relative_intensity": 3, "raman_active": false, "kinetic_energy": "N 40%, Mg 36%, Ge 24%"}, {"frequency_cm-1": 419, "symmetry": "B2g", "relative_intensity": null, "raman_active": true, "kinetic_energy": "N 72%"}, {"frequency_cm-1": 419, "symmetry": "B2u (∥ b)", "relative_intensity": 16, "raman_active": false, "kinetic_energy": "N 64%, Ge 19%, Mg 17%"}, {"frequency_cm-1": 429, "symmetry": "B1u (∥ c)", "relative_intensity": 18, "raman_active": false, "kinetic_energy": "N 76%, Mg 22%"}, {"frequency_cm-1": 430, "symmetry": "B3u (∥ a)", "relative_intensity": 33, "raman_active": false, "kinetic_energy": "N 67%, Mg 29%"}, {"frequency_cm-1": 432, "symmetry": "Au", "relative_intensity": null, "raman_active": false, "kinetic_energy": "N 83%"}, {"frequency_cm-1": 433, "symmetry": "B3g", "relative_intensity": null, "raman_active": true, "kinetic_energy": "N 73%, Mg 25%"}, {"frequency_cm-1": 442, "symmetry": "Ag", "relative_intensity": null, "raman_active": true, "kinetic_energy": "N 94%"}, {"frequency_cm-1": 449, "symmetry": "B1g", "relative_intensity": null, "raman_active": true, "kinetic_energy": "N 80%, Mg 20%"}, {"frequency_cm-1": 454, "symmetry": "B2u (∥ b)", "relative_intensity": 100, "raman_active": false, "kinetic_energy": "N 51%, Mg 46%"}, {"frequency_cm-1": 454, "symmetry": "B2g", "relative_intensity": null, "raman_active": true, "kinetic_energy": "N 55%, Mg 44%"}, {"frequency_cm-1": 491, "symmetry": "Au", "relative_intensity": null, "raman_active": false, "kinetic_energy": "N 91%"}, {"frequency_cm-1": 492, "symmetry": "B1u (∥ c)", "relative_intensity": 16, "raman_active": false, "kinetic_energy": "N 66%, Mg 31%"}, {"frequency_cm-1": 498, "symmetry": "B3g", "relative_intensity": null, "raman_active": true, "kinetic_energy": "N 83%, Ge 15%", "motion": "stretches Ge–N"}, {"frequency_cm-1": 506, "symmetry": "Ag", "relative_intensity": null, "raman_active": true, "kinetic_energy": "N 80%, Ge 15%", "motion": "stretches Ge–N"}, {"frequency_cm-1": 509, "symmetry": "Au", "relative_intensity": null, "raman_active": false, "kinetic_energy": "N 92%", "motion": "stretches Ge–N"}, {"frequency_cm-1": 513, "symmetry": "B3u (∥ a)", "relative_intensity": 48, "raman_active": false, "kinetic_energy": "N 87%", "motion": "stretches Ge–N"}, {"frequency_cm-1": 515, "symmetry": "Ag", "relative_intensity": null, "raman_active": true, "kinetic_energy": "N 99%"}, {"frequency_cm-1": 516, "symmetry": "B2g", "relative_intensity": null, "raman_active": true, "kinetic_energy": "N 85%", "motion": "stretches Ge–N"}, {"frequency_cm-1": 518, "symmetry": "B1u (∥ c)", "relative_intensity": 39, "raman_active": false, "kinetic_energy": "N 78%", "motion": "stretches Ge–N"}, {"frequency_cm-1": 529, "symmetry": "B1g", "relative_intensity": null, "raman_active": true, "kinetic_energy": "N 71%, Mg 28%"}, {"frequency_cm-1": 531, "symmetry": "B3g", "relative_intensity": null, "raman_active": true, "kinetic_energy": "N 90%"}, {"frequency_cm-1": 533, "symmetry": "B3u (∥ a)", "relative_intensity": 2, "raman_active": false, "kinetic_energy": "N 97%"}, {"frequency_cm-1": 546, "symmetry": "B2u (∥ b)", "relative_intensity": 2, "raman_active": false, "kinetic_energy": "N 88%", "motion": "stretches Ge–N"}, {"frequency_cm-1": 560, "symmetry": "B3g", "relative_intensity": null, "raman_active": true, "kinetic_energy": "N 89%", "motion": "stretches Ge–N"}, {"frequency_cm-1": 570, "symmetry": "B2g", "relative_intensity": null, "raman_active": true, "kinetic_energy": "N 89%", "motion": "stretches Ge–N"}, {"frequency_cm-1": 578, "symmetry": "B2u (∥ b)", "relative_intensity": 13, "raman_active": false, "kinetic_energy": "N 89%", "motion": "stretches Ge–N"}, {"frequency_cm-1": 593, "symmetry": "B1g", "relative_intensity": null, "raman_active": true, "kinetic_energy": "N 86%", "motion": "stretches Ge–N"}, {"frequency_cm-1": 603, "symmetry": "B3u (∥ a)", "relative_intensity": 0, "raman_active": false, "kinetic_energy": "N 85%", "motion": "stretches Ge–N"}, {"frequency_cm-1": 625, "symmetry": "Ag", "relative_intensity": null, "raman_active": true, "kinetic_energy": "N 100%", "motion": "stretches Ge–N"}, {"frequency_cm-1": 625, "symmetry": "Au", "relative_intensity": null, "raman_active": false, "kinetic_energy": "N 100%", "motion": "stretches Ge–N"}, {"frequency_cm-1": 626, "symmetry": "B1u (∥ c)", "relative_intensity": 0, "raman_active": false, "kinetic_energy": "N 98%", "motion": "stretches Ge–N"}, {"frequency_cm-1": 635, "symmetry": "B1g", "relative_intensity": null, "raman_active": true, "kinetic_energy": "N 94%", "motion": "stretches Ge–N"}]}, "ground_state": {"method": "r²SCAN", "program": "dft", "energy_above_hull_meV_per_atom": 0, "magnetic_order": "none"}, "notes_on_the_results": {"notes": ["The Born charges, as means over directions and each element's atoms, are 2.73 for Ba, 1.49 for Mg, 2.71 for Ge and −3.10 for N. A line's dipole needn't follow from the mean Born charges, since their principal values run from 2.10 to 3.12 for Ba, from 1.11 to 2.18 for Mg and from −4.00 to −2.51 for N."]}, "run_times": {"this_property": ["r²SCAN DFPT Γ-point phonons, permittivity and Born charges with their ground state (36 atoms, 24 k-points, further k-points of its own for the field's response): 2.6 min on 16 vCPUs (AMD EPYC)."]}}